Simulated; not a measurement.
{"formula": "Zr4Pd2O", "space_group": "Fd-3m", "property": "relaxed structure and formation energy", "method": {"name": "r²SCAN", "program": "dft", "known_error": "On alloys and other crystals with few anions or none in our tests, it missed measured formation enthalpies by 0.05 eV per atom and volumes by 1.5% on average. Its competing phases and elements may have used any of our builds. Put on one zero, their energies agreed within 0.13 meV per atom in nine of ten, but about one magnetic run in fifty ended in another state."}, "notes": ["A learned potential took the relaxation's first steps, and DFT finished it. No distortion of lower symmetry was looked for, except any that an order of spins or orbitals brings, so the crystal may be unstable against one.", "In our tests the cohesive energies of 22 transition metals missed by 0.4 eV per atom on average, and a compound carries its elements' errors in proportion.", "The states at the Fermi level are averaged over about 0.1 eV.", "A label such as Zr1 counts that element's sites, in the structure's order.", "Our list of phases has no other structure of this formula, so none was compared."], "structure": {"origin_choice": 2, "cell": {"a": 12.502}, "sites": [["Zr", "16c", 0, 0, 0], ["Zr", "48f", 0.4435, 0.125, 0.125], ["Pd", "32e", 0.2156, 0.2156, 0.2156], ["O", "16d", 0.5, 0.5, 0.5]], "relaxed_in": "r²SCAN", "before_relaxation": {"source": "a measured one from the Crystallography Open Database", "space_group": "Fd-3m", "origin_choice": 2, "cell": {"a": 12.453}, "sites": [["Zr", "16c", 0, 0, 0], ["Zr", "48f", 0.442, 0.125, 0.125], ["Pd", "32e", 0.214, 0.214, 0.214], ["O", "16d", 0.5, 0.5, 0.5]]}}, "values": {"formation_energy_eV_per_atom": -1.247, "energy_above_hull_meV_per_atom": 2, "cohesive_energy_eV_per_atom": 6.08, "band_gap_eV": 0.0, "states_at_fermi_level_per_eV_per_atom": 0.65, "unenhanced_sommerfeld_coefficient_mJ_per_K2_per_mol_of_atoms": 1.53, "density_g_per_cm3": 8.07, "volume_Å3_per_atom": 17.45, "magnetic_order": "antiferromagnetic", "kind_of_order_is_decided_in_this_method": false, "net_moment_μB_per_formula_unit": 0.0, "dimensions_of_bonding": 3, "is_polar": false, "nearest_neighbours_Å": {"Zr–O": 2.32, "Zr–Pd": 2.76}, "neighbours": {"Zr1": "6 Pd at 2.76 Å and 6 Zr at 3.28 Å [icosahedron]", "Zr2": "2 O at 2.32 Å (145° apart), 4 Pd (2 at 2.83 and 2 at 3.27 Å) and 10 Zr (4 at 3.21, 2 at 3.28 and 4 at 3.35 Å)", "Pd": "9 Zr (3 at 2.76, 3 at 2.83 and 3 at 3.27 Å) and 3 Pd at 3.20 Å", "O": "6 Zr at 2.32 Å [OZr₆ octahedron]"}, "lowest_mixture_of_other_formulas": [{"formula": "Zr3PdO", "space_group": "Cmcm", "share_of_atoms": 0.714, "formation_energy_eV_per_atom": -1.477, "structure_is_from": "Alexandria"}, {"formula": "ZrPd", "space_group": "Cmcm", "share_of_atoms": 0.286, "formation_energy_eV_per_atom": -0.68, "structure_is_from": "the Materials Project"}], "energy_above_that_mixture_meV_per_atom": 2}, "measured": ["Measured at an unlisted temperature: a = 12.453 Å (Brinks et al., Journal of Alloys and Compounds 361, 108, 2003; COD 1532730). The relaxed volume is 1.2% larger. In the measured cell, the relaxed fractional coordinates put every atom within 0.04 Å of its measured place.", "The measured Debye temperature is 194 K, from the heat capacity, on a polycrystal (Watanabe et al., Scientific Reports, 2023).", "The measured electron–phonon coupling is 0.6, by McMillan's formula from the critical temperature, on a polycrystal (Watanabe et al., Scientific Reports, 2023).", "The measured superconducting critical temperature is 2.73 K, by electrical resistivity, on a polycrystal (Watanabe et al., Scientific Reports, 2023).", "The measured Sommerfeld coefficient is 32.5 mJ/K² per mole of formula units, from the heat capacity, on a polycrystal (Watanabe et al., Scientific Reports, 2023).", "Measured: Sommerfeld coefficient 4.64 mJ/(K² mol of atoms) (from the heat capacity, on a polycrystal).", "Measured: band gap 0 eV (metallic, no gap).", "Measured: volume 17.24 Å³/atom (diffraction)."], "notes_on_the_results": {"notes": ["The hull is built from a list of measured and predicted phases of these elements, in the same method. Most of those were relaxed by a learned potential and then loosely by DFT, which in a few left the potential's cell as it was. Unlike the crystal, the competing phases and elements weren't searched for opposed orders of spins that no one atom holds, which could lower some of them.", "Another order may be lowest once the structure distorts, so the kind of order isn't decided.", "The formation energy is relative to ω-Zr (lower in r²SCAN than its usual form), fcc Pd (ferromagnetic in r²SCAN, unlike the real metal; the moments lower that metal by about 10 meV per Pd atom) and O₂ molecules.", "The relaxed crystal is itself among the listed phases, one from the Materials Project, and the Materials Project or the COD lists a sample in its space group.", "Each spin is spread over several atoms or lies between them. The spin density's absolute value adds up to 0.93 μB per formula unit, and the moments within atomic spheres, without their signs, to 0.40. The state that counts as parallel spins has a net moment of 0.86 μB per formula unit. DFT often gives a metal weak moments that the real one lacks, so this one's may not be real.", "In a separate calculation of a defect, with parallel spins, a supercell with the crystal's own composition relaxed to 0.3 meV per atom below this state, so the crystal has a lower form."]}, "run_times": {"relaxation_and_ground_state": ["The learned potential PET-MAD, first guess at the structure, which DFT may not use (28 atoms): 13 s on 4 vCPUs (AMD EPYC).", "r²SCAN single point, 14 runs: from 17 s (28 atoms, 4×4×4 k-mesh, light settings) to 4.1 min (56 atoms, 32 k-points, spin-polarised, light settings) on 4 vCPUs, summing to 20 min.", "r²SCAN single point, 7 runs: from 14 s (28 atoms, 6×6×6 k-mesh) to 2.2 min (28 atoms, 6×6×6 k-mesh, spin-polarised) on 16 vCPUs, summing to 5.8 min.", "r²SCAN relaxation (28 atoms, 5×5×5 k-mesh, spin-polarised, 5 steps): 32 s on 16 vCPUs (AMD EPYC).", "r²SCAN single point with band energies (28 atoms, 6×6×6 k-mesh, bands at 32 k-points, spin-polarised): 5.4 min on 4 vCPUs (Intel Xeon).", "Together these used 3.4 vCPU-hours."]}}